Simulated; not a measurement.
{"formula": "SmMnO3", "space_group": "Pnma", "property": "magnetic ordering temperature, exchange couplings and magnons", "method": {"name": "r²SCAN+U (U = 1.7 eV on Mn) fit to collinear orders' energies, with a classical Monte Carlo", "program": "Our DFT code and UppASD 6.0.2", "known_error": "On oxides and fluorides with a U it was mostly too low, and came within a quarter of the measured ordering temperature for 7 of 9 in our first test but only 1 of 11 in a second, where it gave 0.1 to 2 times the measured one, and it was far too high for a ferromagnetic iodide."}, "notes": ["The couplings are from the energies of collinear orders, with the relaxed crystal held. 20 runs were made, in cells of up to 40 atoms. The k-meshes have 36 to 72 points.", "The Curie–Weiss temperature is much rougher than an ordering temperature, and can have the wrong sign where couplings compete.", "A coupling's neighbours are the number of such pairs that an atom of its first site has, on average.", "With the same couplings, quantum spins S would have mean-field and Curie–Weiss temperatures (S + 1)/S times as large as these classical ones.", "With a U the couplings and magnons may still be too strong. Classical spins order too low, which can hide that in the temperature.", "The remaining notes are on the crystal's structure and ground state.", "Sm is calculated as trivalent, with its 4f electrons held in the core, so their moment and levels are left out. Its PAW file is pslibrary's, regenerated with an added f projector that was set by agreement with VASP.", "Sm's empty 4f level may really lie below the conduction band, and narrow the gap.", "In our tests on oxides, the gap in r²SCAN with a U missed measured ones by 0.5 eV on average, and was about as often too wide as too narrow.", "r²SCAN+U can choose the wrong magnetic order, or give one to a crystal that really has none."], "caution": "Some of these results are doubtful; see the notes after them.", "structure": {"cell": {"a": 5.867, "b": 7.503, "c": 5.365}, "sites": [["Sm", "4c", 0.0781, 0.25, 0.4833], ["Mn", "4a", 0, 0, 0], ["O", "4c", 0.4709, 0.25, 0.6004], ["O", "8d", 0.1785, 0.5492, 0.7087]], "relaxed_in": "r²SCAN+U (U = 1.7 eV on Mn)", "starting_structure": "a measured one from the Crystallography Open Database"}, "values": {"curie_temperature_without_4f_moments_K": 132, "mean_field_temperature_without_4f_moments_K": 210, "curie_weiss_temperature_without_4f_moments_K": 210, "model_keeps_the_order": true, "magnon_bandwidth_meV": 57, "spin_wave_stiffness_meV_Å2": 49, "exchange_stiffness_pJ_per_m": 1.3, "mean_spins_with_what_they_induce_μB": {"Mn": 4.0}, "chief_couplings": [{"pair": "Mn–Mn", "distance_Å": 3.75, "neighbours": 2, "J_meV": 3.0}, {"pair": "Mn–Mn", "distance_Å": 3.97, "neighbours": 4, "J_meV": 12.7}, {"pair": "Mn–Mn", "distance_Å": 5.47, "neighbours": 4, "J_meV": -0.6}]}, "measured": ["The measured magnetic order of its Mn atoms is antiferromagnetic, in an A-type pattern, at low temperature (quoted by Choi et al., Nature Communications, 2020).", "The measured Néel temperature of its Mn atoms is about 60 K (quoted by Choi et al., Nature Communications, 2020).", "A real order can be non-collinear, or repeat over a longer distance than any of the few arrangements that are calculated."], "ground_state": {"method": "r²SCAN+U", "program": "our DFT code", "energy_above_hull_meV_per_atom": 0, "magnetic_order_without_4f_moments": "ferromagnetic"}, "notes_on_the_results": {"notes": ["They are fitted to E = −Σ J e·e over pairs of unit vectors, so a positive J favours parallel spins. There are 7 couplings, out to 6.5 Å, which take in those of longer bonds. Of the couplings, 4 are too small to tell from none, and taken as none. The fit misses the energies by 1.5 meV per spin, where those energies span 59 meV per spin. So large a misfit could hide weak couplings that matter, so the results are rough. The 4f spins of Sm are left out, since those electrons are held in the core. So these results are for the other spins alone. In the real crystal the 4f spins couple to those, which can change the order, its temperature and its magnons, most where the other spins' own couplings are weak.", "All of one atom's couplings add up to: Mn +54.3 meV.", "In the model this order is stable against every small turn, so no spiral, canting or other order lies lower.", "The magnons are from linear spin-wave theory without anisotropy. Their stiffness is the geometric mean of three principal values that run from 13 to 100 meV Å².", "The remaining notes are on the crystal's structure and ground state.", "The gap depends on the magnetic order: on the k-points of the final runs in r²SCAN+U, an order with opposed spins at +4.5 meV per Mn has a gap about 1.0 eV wider than the given order's."]}, "run_times": {"this_property": ["Our DFT code, r²SCAN+U single point, 19 runs (spin-polarised): from 12 s (20 atoms, 72 k-points) to 73 s (40 atoms, 54 k-points) on 16 vCPUs (AMD EPYC), summing to 11 min.", "Our DFT code, r²SCAN+U single point (20 atoms, 72 k-points, spin-polarised): 25 s on 4 vCPUs (AMD EPYC).", "UppASD, classical Heisenberg Monte Carlo temperature scan with the model's ground state and spin waves (4 spins and 20 couplings per cell, supercells of some thousands of spins): 19 s on 16 vCPUs (AMD EPYC).", "Together these used 3.1 vCPU-hours."]}}